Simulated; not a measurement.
{"formula": "Pr3Cu3Sb4", "space_group": "I-43d", "property": "Mössbauer parameters", "of": {"nucleus": "121Sb"}, "method": {"name": "r²SCAN", "program": "our DFT code", "known_error": "In our tests its isomer shifts missed 16 measured ones by 0.5 mm/s on average, and its quadrupole couplings missed 83 measured ones of various elements, three of them Sb's, by 10% in the median."}, "notes": ["The parameters are for atoms at rest. Velocities are for the γ ray of 37.13 keV. The coupling is eQVzz, for the ground level's tabulated quadrupole moment Q of −543 mb (Stone, IAEA, INDC(NDS)-0833, 2021).", "The isomer shift is against InSb, from the density at the nucleus by a straight line that is fitted to the measured shifts of 16 sites. In our tests that line put InSb itself at +0.47 mm/s, and not at zero. How well it ranks similar crystals hasn't been tested. Any hyperfine field from the 4f moments of Pr is left out.", "Spin–orbit coupling is left out, which can move the gradients at and beside Sb. In our tests it moved some heavy elements' by next to nothing, and Bi's in Bi₂Se₃ by over half.", "The remaining notes are on the crystal's structure and ground state.", "Pr is calculated as trivalent, with its 4f electrons held in the core, so their moment and levels are left out. Its PAW file is pslibrary's, regenerated with an added f projector that was set by agreement with VASP.", "The ground state's values with spin–orbit coupling are our DFT code's without it, plus the changes that VASP finds in r²SCAN, since our DFT code can't add it with our PAW files that hold 4f electrons in the core."], "caution": "The crystal's structure or ground state is in some doubt; see the notes after the results.", "structure": {"cell": {"a": 9.803}, "sites": [["Pr", "12a", 0.375, 0, 0.25], ["Cu", "12b", 0.875, 0, 0.25], ["Sb", "16c", 0.0783, 0.0783, 0.0783]], "relaxed_in": "r²SCAN", "starting_structure": "a calculated one from the Materials Project"}, "values": {"sites": {"Sb": {"isomer_shift_mm_per_s": 1.02, "quadrupole_coupling_mm_per_s": 7.88, "Vzz_1e21_V_per_m2": -18.0, "asymmetry": 0, "Vzz_axis": "along ⟨111⟩"}}}, "ground_state": {"method": "r²SCAN", "program": "our DFT code", "energy_above_hull_meV_per_atom": 4, "magnetic_order_without_4f_moments": "none"}, "notes_on_the_results": {"notes": ["By Löwdin's projections, Sb's valence shell holds 1.60 s and 3.86 p electrons, of which the p orbital along the axis of Vzz holds 1.37 electrons, and the two across it 1.24 each on average. These counts move charge from anions to cations, so they compare only between sites with like neighbours, and to about 0.03 electron. In our tests an imbalance of under 0.2 electron followed the gradient poorly. In a few test crystals an s electron was worth about −19 mm/s of shift, and a p electron +1.", "The remaining notes are on the crystal's structure and ground state.", "The ground state's band edges weren't searched for again with spin–orbit coupling, so its gap with that may be too wide.", "Without spin–orbit coupling, a narrow gap in r²SCAN of a compound of Sb, Te, Hg or Tl can be too wide as well as too narrow."]}, "run_times": {"this_property": ["Our DFT code, r²SCAN single point with electric field gradients (20 atoms, 5×5×5 k-mesh): 44 s on 4 vCPUs (AMD EPYC).", "Our DFT code, r²SCAN single point (20 atoms, 5×5×5 k-mesh): 61 s on 4 vCPUs (AMD EPYC).", "Together these used 7.0 vCPU-minutes."]}}